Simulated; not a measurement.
{"formula": "TiF3", "space_group": "R-3c", "property": "relaxed structure and ground state", "method": {"name": "r²SCANh", "program": "dft", "in_general": "The crystal is relaxed with density functional theory in a plane-wave PAW code, using r²SCANh, a hybrid of r²SCAN with a tenth of exact exchange, with spin. DFT starts from a learned potential's guess (PET-MAD or PET-OMat) where that lies near the starting structure, and from the starting structure too where the guess goes far. A few collinear magnetic orders are tried wherever a moment survives, and the relaxation keeps the starting symmetry unless such an order lowers it. All this is at 0 K, for perfectly ordered crystals, without zero-point energy, spin–orbit coupling, a Hubbard U or long-range dispersion forces. Here r²SCAN relaxes each crystal first and searches its magnetic orders. r²SCANh then relaxes it again on a coarser k-mesh, and its energy is corrected to the usual mesh by the change that r²SCAN shows between the two. That leaves an error of about 2 meV per atom in an insulator, and up to 20 in a metal. Where both functionals give a crystal no moments and a gap of over 0.15 eV, and r²SCAN shows that the coarser mesh displaces its structure, that is corrected in the same way."}, "structure": {"cell": {"a": 5.35, "c": 13.794}, "sites": [["Ti", "6b", 0, 0, 0], ["F", "18e", 0.4249, 0, 0.25]], "relaxed_in": "r²SCANh", "starting_structure": "a measured one from the Crystallography Open Database", "before_relaxation": {"space_group": "R-3c", "cell": {"a": 5.434, "c": 13.642}, "sites": [["Ti", "6b", 0, 0, 0], ["F", "18e", 0.4397, 0, 0.25]]}}, "values": {"volume_Å3_per_atom": 14.25, "density_g_per_cm3": 3.06, "band_gap_eV": 1.7, "least_direct_gap_eV": 1.93, "magnetic_order": "ferromagnetic", "net_spin_moment_μB_per_formula_unit": 1.0, "largest_atomic_spin_moment_μB": 0.72}, "measured": ["Measured at an unlisted temperature: a = 5.434 Å and c = 13.642 Å (Hoppe and Becker, Zeitschrift für anorganische und allgemeine Chemie 568, 126, 1989; COD 1540115). The relaxed volume is 2.0% smaller. In the measured cell, the relaxed fractional coordinates put every atom within 0.08 Å of its measured place."], "notes_on_the_results": {"notes": ["Relaxed TiF₃: space group R-3c, 8 atoms in the primitive cell, 14.25 Å³ per atom, 3.06 g/cm³", "Neighbours: Ti has 6 F at 1.97 Å [TiF₆ octahedron]. F has 2 Ti at 1.97 Å (156° apart). The shortest Ti–Ti distance is 3.85 Å.", "DFT ends in this structure both from the starting structure and from a learned potential's guess. Those two relaxations were in r²SCAN, from whose result r²SCANh went on.", "Formation energy: −3.765 eV per atom, from hcp Ti (space group P6_3/mmc) and F₂ molecules.", "Magnetism: ferromagnetic, with a net moment of 1.00 μB per formula unit (μ₀M = 0.205 T). The pairs that F bridges at over 140° are Ti–F–Ti at 3.85 Å (156°). The moments within atomic spheres, whose radii are about 0.4 of each atom's shortest bond and so grow with it, are Ti 0.72 μB. r²SCAN searched the magnetic orders from 18 collinear starts, and its best with opposed spins was then relaxed in r²SCANh too. In r²SCANh that lies 2.7 meV per Ti above parallel spins. In r²SCAN itself, the best order with opposed spins lies 6.9 meV per Ti above parallel spins.", "This order strains the crystal by up to 0.6% and shifts atoms by up to 0.05 Å, which is averaged out in the structure above. Before that averaging, Ti has 6 F (2 at 1.92, 2 at 1.97 and 2 at 2.01 Å).", "r²SCAN had relaxed the crystal to 14.26 Å³ per atom.", "Band gap (r²SCANh): 1.70 eV, indirect, from the zone-boundary point k = (0, 0.5, 1) to Γ. Both edges belong to the majority spin. The least direct gap within one spin is 1.93 eV, at a point near k = (0, 0.21, 0.49). On this structure r²SCAN's gap is 0.23 eV, from a point near k = (0.1, 0.3, 1.1) to Γ, and its least direct gap within one spin is 0.54 eV. Here k is in the reciprocal axes of the conventional cell."]}, "run_times": {"this_calculation": ["r²SCAN single point, 15 runs: from 3 s (8 atoms, 196 k-points, light settings) to 14 s (8 atoms, 98 k-points, spin-polarised, light settings) on 4 vCPUs (AMD EPYC), summing to 1.7 min.", "r²SCAN single point, 15 runs (spin-polarised): from 6 s (16 atoms, 108 k-points, light settings) to 52 s (32 atoms, 108 k-points) on 16 vCPUs, summing to 3.2 min.", "r²SCAN relaxation, 8 runs (spin-polarised): from 8 s (8 atoms, 9×9×9 k-mesh, 5 steps) to 2.4 min (32 atoms, 54 k-points, 13 steps) on 16 vCPUs, summing to 5.2 min.", "r²SCAN single point (8 atoms, 108 k-points, spin-polarised): 14 s on 4 vCPUs (AMD EPYC).", "r²SCAN relaxation (8 atoms, 5×5×5 k-mesh, spin-polarised, 9 steps): 40 s on 4 vCPUs (AMD EPYC).", "r²SCANh single point, 3 runs (spin-polarised): from 22 s (8 atoms, 4×4×4 k-mesh) to 39 s (16 atoms, 32 k-points) on 16 vCPUs (AMD EPYC), summing to 87 s.", "PBEsol+U single point, 4 runs (spin-polarised): from 3 s (8 atoms, 3×3×3 k-mesh) to 5 s (16 atoms, 12 k-points) on 4 vCPUs (AMD EPYC), summing to 16 s.", "PBEsol+U search for the lowest filling of the orbitals, 2 runs (spin-polarised, light settings): 10 s (8 atoms, 3×3×3 k-mesh) and 35 s (16 atoms, 12 k-points) on 4 vCPUs (AMD EPYC).", "r²SCANh single point, 2 runs (spin-polarised): 37 s (8 atoms, 4×4×4 k-mesh) and 9.4 min (16 atoms, 32 k-points) on 16 vCPUs.", "r²SCANh relaxation, 2 runs (spin-polarised, 5 steps): 70 s (8 atoms, 4×4×4 k-mesh) and 1.8 min (16 atoms, 32 k-points) on 16 vCPUs.", "r²SCAN single point with band energies, 2 runs (8 atoms, 7×7×7 k-mesh, spin-polarised): 7 s (bands at 31 k-points) and 17 s (bands at 284 k-points) on 16 vCPUs (AMD EPYC).", "r²SCANh single point with band energies (8 atoms, 4×4×4 k-mesh, bands at 2 k-points, spin-polarised): 33 s on 16 vCPUs (AMD EPYC).", "Together these used 6.6 vCPU-hours."]}}